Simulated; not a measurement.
{"layers_of": "Me-amd", "formula": "C4H9N2", "series": "Only the coverage changes.", "abbreviations": {"Me-amd": "N,N'-dimethylacetamidinate, C4H9N2"}, "face": "NiAl(110)", "about": "Part of a network of reactions for the thermal atomic layer deposition of NiAl on itself. The slab was cut from the crystal at rev-vdW-DF2's lattice (a = 2.881 Å), and is 6.2 Å thick, with its lowest 50% of atoms held and Al and Ni outermost. In rev-vdW-DF2 it had the lowest surface energy of 8 endings of 5 low-index faces that aren't polar, each in its smallest cell, at chemical potentials midway between those of the film's equilibria with its two neighbouring solids. In rev-vdW-DF2's tests of this slab with Cl, CO and an adatom, a finer k-mesh than the energies' moved an energy of adsorption by up to 0.02 eV (1.2%), a wider cell (where the site was the same) by 0.01 eV (1.1%), and more held layers by 0.04 eV (2.9%), where the percentages are of those energies' mean size.", "method": "Plane-wave PAW DFT in our DFT code. rev-vdW-DF2 made the structures and vibrations, from starts that learned potentials proposed, and r²SCAN+rVV10, optB88-vdW and RPBE are single points on those structures. optB88-vdW is close kin to rev-vdW-DF2, so their agreement shows little. RPBE has no dispersion, so it binds large fragments too weakly, to the slab and to each other. A star marks what is adsorbed. Energies are electronic, with no zero-point energy unless they say so. PET-MAD ran with D3 dispersion. The slab is Al56Ni56, with its lowest 56 atoms held, in a cell of 1.64 nm² by 25 Å, with a dipole correction. Its k-mesh is 2×2 shifted for structures and 3×3 for energies, which are extrapolated from a Gaussian smearing of 0.2 eV. Each energy had a search for lower electronic states. rev-vdW-DF2's also tested for a magnet, and the other methods have spin only where it found one. Each layer is the lowest that was found with every copy whole and touching the slab, and with no atom of the slab over about 1.8 Å from its site. It has to repeat with the cell, so an order that doesn't fit is missed. Copies may not come within bonding distance, of about 1.25 single bonds, except by metal, Si or B atoms, or as bare P. Nothing here tests a layer against breaking up, or against a compound of the film. The cell holds only a few copies, and some counts can't pack evenly in it. So where the binding jumps, and by how much, depends on the cell as well as on the ligand. ", "known_errors": ["Against 9 binding energies of H, O and small molecules on Ru, Rh and Ir, derived from measurements, the mean absolute error was 0.33 eV (29% of the mean size) in rev-vdW-DF2, 0.49 (43%) in r²SCAN+rVV10, 0.33 (29%) in optB88-vdW and 0.29 (25%) in RPBE. In rev-vdW-DF2, all of them were too strong. RPBE's error is mostly that of NH₃ and two alkanes, which it binds too weakly or not at all. In rev-vdW-DF2, 7 differences between them of over 0.2 eV (0.61 on average) were 25% off, and 100% had the right sign. So rev-vdW-DF2 missed our pass mark (0.2 eV and 25%, with differences under 50% off and 85% right in sign). Trends between faces are barely tested. No measured case had a halogen, a precursor or a large ligand, or was on Mo or a compound.", "Against the 7 densest layers seen in vacuum on Ru and Rh, the mean absolute error was 0.10 of a layer (17% of the mean size) in rev-vdW-DF2, 0.14 (23%) in r²SCAN+rVV10, 0.10 (17%) in optB88-vdW and 0.08 (14%) in RPBE. Ours end where one more molecule binds by under 30 kT, partly at assumed temperatures, and Cl's and Br's were 56% and 31% too dense in rev-vdW-DF2, though slow sticking may limit the measured ones. Against 2 measured falls of binding with coverage on Ru, the mean absolute error was 0.18 eV (41% of the mean size) in rev-vdW-DF2, 0.15 (34%) in r²SCAN+rVV10, 0.18 (40%) in optB88-vdW and 0.07 (16%) in RPBE. So rev-vdW-DF2 met our pass mark (20% in the layers, and 0.2 eV and 50% in the falls). No measured case was of a large ligand, or on Mo or a compound.", "For 42 random fragments and faces, a search twice as long from another seed differed by 0.010 eV a copy on average over 216 counts (4% of their mean change with coverage), and 0.24 at worst, where no atom of the slab had moved by over 0.8 Å. Where one had, it was 0.037 eV a copy on average over 69 counts (11% of their mean change with coverage), and 0.23 at worst.", "In 54 random cases with no spin in the narrower cells, VASP's r²SCAN+rVV10 gave the changes in a copy's mean energy with coverage within 0.011 eV of this program's on average (2.4% of their mean size), and 0.05 eV at worst."], "search": "At each count the learned potential PET-MAD began 48 to 96 relaxations, of ordered and random arrangements and of changes to the lowest. Another learned potential also ranked the lowest, with short anneals. DFT relaxed up to 7 of each count, and a lower one may exist.", "reaction": "4 CH4(g) + 2 NH3(g) → Me-amd* + 6.5 H2(g)", "how_to_read": "A further copy's energy is the mean for those added since the row before. Structures have z from the clean slab's highest atom, and leave out H. Distances between copies leave out H.", "clean_face_in_rev-vdW-DF2": {"sides_Å": [[14.11, 0.0], [-4.7, 11.64]], "repeats_of_its_smallest_cell": 14, "work_function_eV": 4.87, "highest_atoms_Å": "Al 7.06 7.49 -2.12; Al 9.41 4.16 -2.12; Al 11.76 0.83 -2.12; Al 4.70 5.82 -2.12; Al 7.06 2.50 -2.12; Al 4.70 10.81 -2.12; Al 0.00 7.49 -2.12; Al 2.35 4.16 -2.13; Al 4.70 0.83 -2.12; Al 2.35 9.15 -2.12; Al 11.76 5.82 -2.13; Al 0.00 2.50 -2.12; Al -2.35 10.81 -2.12; Al 9.41 9.15 -2.12; Ni 7.05 9.98 -2.16; Ni 9.41 6.65 -2.16; Ni 11.76 3.33 -2.16; Ni 4.70 8.32 -2.16; Ni 7.05 4.99 -2.16; Ni 9.41 1.67 -2.16; Ni 0.00 9.98 -2.16; Ni 2.35 6.65 -2.15; Ni 4.70 3.33 -2.16; Ni 7.05 0.00 -2.16; Ni -2.35 8.32 -2.16; Ni 0.00 4.99 -2.16; Ni 2.35 1.66 -2.16; Ni 14.11 0.00 -2.16; Al 5.88 9.15 0.00; Al 8.23 5.82 0.00; Al 10.58 2.50 0.00; Al 3.53 7.49 0.00; Al 5.88 4.16 0.00; Al 8.23 0.83 0.00; Al -1.18 9.15 0.00; Al 1.17 5.82 0.00; Al 3.53 2.50 0.00; Al 1.17 10.81 0.00; Al 10.58 7.49 0.00; Al -1.18 4.16 0.00; Al 1.17 0.83 0.00; Al 8.23 10.81 0.00; Ni 8.23 8.32 -0.20; Ni 10.58 4.99 -0.20; Ni 12.93 1.66 -0.20; Ni 5.88 6.65 -0.20; Ni 8.23 3.33 -0.20; Ni 10.58 0.00 -0.20; Ni 1.18 8.32 -0.20; Ni 3.52 4.99 -0.20; Ni 5.88 1.67 -0.20; Ni 3.53 9.98 -0.20; Ni -1.18 6.66 -0.20; Ni 1.17 3.33 -0.20; Ni 3.53 0.00 -0.20; Ni -3.53 9.98 -0.20"}, "layers": [{"copies": 1, "per_nm²": 0.6, "each_further_copy_eV": {"rev-vdW-DF2": 3.16, "r²SCAN+rVV10": 3.67, "optB88-vdW": 2.96, "RPBE": 5.04, "range": "2.08 eV, 56% of their mean size (0.71 eV without RPBE)", "signs": "agree"}, "in_rev-vdW-DF2": {"copies_by_their_bonds": {"N to 1 Al (×2)": 1}, "bonds_to_the_slab_Å": {"N–Al": "1.96"}, "mean_bader_charge_e": -0.88, "work_function_eV": 4.04, "largest_move_of_a_slab_atom_Å": 0.21, "structure_Å": "C 0.00 8.79 2.87; N -1.24 8.64 2.10; C -2.34 8.27 2.77; C -2.29 8.21 4.27; N -3.46 7.96 2.10; C -4.71 7.83 2.85"}}, {"copies": 2, "per_nm²": 1.2, "each_further_copy_eV": {"rev-vdW-DF2": 3.18, "r²SCAN+rVV10": 3.71, "optB88-vdW": 2.94, "RPBE": 5.31, "range": "2.37 eV, 63% of their mean size (0.77 eV without RPBE)", "signs": "agree"}, "mean_of_all_copies_eV": {"rev-vdW-DF2": 3.17, "r²SCAN+rVV10": 3.69, "optB88-vdW": 2.95, "RPBE": 5.17}, "in_rev-vdW-DF2": {"copies_by_their_bonds": {"N to 1 Al (×2)": 2}, "bonds_to_the_slab_Å": {"N–Al": "1.97 to 1.98"}, "to_the_nearest_other_copy_Å": "3.65", "mean_bader_charge_e": -0.91, "work_function_eV": 3.49, "largest_move_of_a_slab_atom_Å": 0.2, "structure_Å": "C 5.75 7.96 2.87; N 6.39 9.03 2.10; C 7.10 9.96 2.76; C 7.04 10.04 4.27; N 7.83 10.86 2.10; C 8.39 11.98 2.86; C 10.71 8.67 2.88; N 10.07 7.60 2.10; C 9.31 6.71 2.76; C 9.30 6.74 4.27; N 8.60 5.80 2.10; C 8.02 4.68 2.86"}}, {"copies": 3, "per_nm²": 1.8, "each_further_copy_eV": {"rev-vdW-DF2": 3.25, "r²SCAN+rVV10": 3.83, "optB88-vdW": 2.98, "RPBE": 5.27, "range": "2.29 eV, 60% of their mean size (0.85 eV without RPBE)", "signs": "agree"}, "mean_of_all_copies_eV": {"rev-vdW-DF2": 3.2, "r²SCAN+rVV10": 3.74, "optB88-vdW": 2.96, "RPBE": 5.21}, "in_rev-vdW-DF2": {"copies_by_their_bonds": {"N to 1 Al (×2)": 3}, "bonds_to_the_slab_Å": {"N–Al": "1.97 to 1.98"}, "to_the_nearest_other_copy_Å": "3.44 to 3.70", "mean_bader_charge_e": -0.93, "work_function_eV": 3.06, "largest_move_of_a_slab_atom_Å": 0.23, "structure_Å": "C -2.32 9.36 2.88; N -1.09 9.53 2.12; C 0.00 9.95 2.78; C -0.06 10.04 4.29; N 1.10 10.32 2.13; C 2.33 10.57 2.89; C 0.08 6.04 2.92; N 1.28 6.30 2.13; C 2.36 6.76 2.77; C 2.34 6.84 4.28; N 3.45 7.14 2.09; C 4.68 7.40 2.84; C 5.00 3.72 2.93; N 6.07 4.32 2.14; C 7.13 4.81 2.80; C 7.30 4.50 4.27; N 8.06 5.55 2.18; C 9.14 6.12 2.98"}}, {"copies": 4, "per_nm²": 2.4, "each_further_copy_eV": {"rev-vdW-DF2": 3.22, "r²SCAN+rVV10": 3.84, "optB88-vdW": 2.94, "RPBE": 5.36, "range": "2.42 eV, 63% of their mean size (0.90 eV without RPBE)", "signs": "agree"}, "mean_of_all_copies_eV": {"rev-vdW-DF2": 3.2, "r²SCAN+rVV10": 3.76, "optB88-vdW": 2.95, "RPBE": 5.25}, "in_rev-vdW-DF2": {"copies_by_their_bonds": {"N to 1 Al (×2)": 4}, "bonds_to_the_slab_Å": {"N–Al": "1.98 to 1.99"}, "to_the_nearest_other_copy_Å": "3.46", "mean_bader_charge_e": -0.94, "work_function_eV": 2.75, "largest_move_of_a_slab_atom_Å": 0.24, "structure_Å": "C 4.89 -0.93 2.99; N 6.04 -0.50 2.19; C 7.02 0.16 2.81; C 6.90 0.44 4.29; N 8.10 0.59 2.14; C 9.24 1.09 2.91; C 11.72 7.35 2.90; N 10.49 7.11 2.14; C 9.42 6.65 2.80; C 9.51 6.53 4.30; N 8.32 6.26 2.14; C 7.11 5.98 2.90; C -1.31 2.97 2.88; N -0.71 4.08 2.13; C 0.08 4.93 2.80; C 0.18 4.80 4.30; N 0.79 5.85 2.15; C 1.46 6.91 2.92; C 9.30 10.65 2.96; N 8.11 10.36 2.16; C 7.05 9.84 2.79; C 7.09 9.72 4.30; N 5.96 9.45 2.12; C 4.75 9.13 2.86"}}, {"copies": 5, "per_nm²": 3.0, "each_further_copy_eV": {"rev-vdW-DF2": 3.51, "r²SCAN+rVV10": 4.0, "optB88-vdW": 3.28, "RPBE": 6.25, "range": "2.97 eV, 70% of their mean size (0.72 eV without RPBE)", "signs": "agree"}, "mean_of_all_copies_eV": {"rev-vdW-DF2": 3.26, "r²SCAN+rVV10": 3.81, "optB88-vdW": 3.02, "RPBE": 5.45}, "in_rev-vdW-DF2": {"copies_by_their_bonds": {"N to 1 Al (×2)": 3, "N to 1 Al; N to 1 Ni": 2}, "bonds_to_the_slab_Å": {"N–Al": "1.95 to 2.00", "N–Ni": "2.00"}, "to_the_nearest_other_copy_Å": "3.17 to 3.64", "mean_bader_charge_e": -0.88, "work_function_eV": 2.57, "largest_move_of_a_slab_atom_Å": 0.3, "structure_Å": "C 4.76 -0.52 2.95; N 5.99 -0.34 2.19; C 7.08 0.09 2.84; C 7.10 0.13 4.35; N 8.17 0.46 2.15; C 9.41 0.67 2.90; C 6.94 9.32 2.95; N 5.76 8.89 2.21; C 4.80 8.26 2.89; C 4.87 8.22 4.40; N 3.80 7.63 2.27; C 2.84 6.89 3.08; C 10.65 11.10 2.78; N 10.54 9.87 2.01; C 10.32 8.74 2.69; C 10.11 8.78 4.19; N 10.30 7.56 2.05; C 10.11 6.34 2.81; C -1.34 3.00 2.85; N -1.14 4.21 2.07; C -0.87 5.37 2.68; C -0.56 5.38 4.16; N -0.83 6.49 1.96; C -0.57 7.75 2.64; C 2.33 2.93 2.89; N 3.60 3.00 2.17; C 4.70 3.39 2.83; C 4.71 3.48 4.34; N 5.81 3.72 2.16; C 7.03 3.93 2.93"}}, {"copies": 6, "per_nm²": 3.7, "each_further_copy_eV": {"rev-vdW-DF2": 4.05, "r²SCAN+rVV10": 4.42, "optB88-vdW": 3.8, "RPBE": 7.8, "range": "4.00 eV, 80% of their mean size (0.62 eV without RPBE)", "signs": "agree"}, "mean_of_all_copies_eV": {"rev-vdW-DF2": 3.4, "r²SCAN+rVV10": 3.91, "optB88-vdW": 3.15, "RPBE": 5.84}, "in_rev-vdW-DF2": {"copies_by_their_bonds": {"N to 1 Al (×2)": 4, "N to 1 Al; N to 1 Ni": 2}, "bonds_to_the_slab_Å": {"N–Al": "1.95 to 2.01", "N–Ni": "1.98 to 1.99"}, "to_the_nearest_other_copy_Å": "3.11 to 3.15", "mean_bader_charge_e": -0.89, "work_function_eV": 2.36, "largest_move_of_a_slab_atom_Å": 0.27, "structure_Å": "C 3.72 6.19 2.85; N 3.96 7.39 2.07; C 4.53 8.43 2.67; C 4.63 8.51 4.17; N 5.06 9.41 1.92; C 5.31 10.67 2.60; C 0.58 7.26 2.61; N 1.02 8.47 1.96; C 1.26 9.55 2.69; C 1.35 9.48 4.21; N 1.43 10.73 2.08; C 1.56 11.95 2.88; C 9.67 2.21 3.07; N 10.76 2.71 2.24; C 11.80 3.24 2.88; C 11.78 3.26 4.40; N 12.83 3.76 2.21; C 14.02 4.10 2.98; C -3.34 6.17 2.85; N -3.09 7.38 2.06; C -2.52 8.40 2.69; C -2.43 8.39 4.20; N -1.97 9.39 1.97; C -1.74 10.66 2.64; C 7.63 7.28 2.62; N 8.08 8.49 1.98; C 8.33 9.58 2.69; C 8.47 9.57 4.20; N 8.49 10.75 2.06; C 8.63 11.97 2.86; C 2.62 2.20 3.07; N 3.71 2.71 2.25; C 4.75 3.24 2.89; C 4.73 3.27 4.40; N 5.78 3.77 2.21; C 6.96 4.12 2.99"}}, {"copies": 7, "per_nm²": 4.3, "each_further_copy_eV": {"rev-vdW-DF2": 7.76, "r²SCAN+rVV10": 8.14, "optB88-vdW": 7.72, "RPBE": 12.28, "range": "4.56 eV, 51% of their mean size (0.42 eV without RPBE)", "signs": "agree"}, "mean_of_all_copies_eV": {"rev-vdW-DF2": 4.02, "r²SCAN+rVV10": 4.52, "optB88-vdW": 3.8, "RPBE": 6.76}, "in_rev-vdW-DF2": {"copies_by_their_bonds": {"N to 1 Al (×2)": 4, "N to 1 Al; N to 1 Ni": 2, "N to 1 Al and 1 Ni; N to 1 Ni": 1}, "bonds_to_the_slab_Å": {"N–Al": "1.98 to 2.17", "N–Ni": "1.96 to 2.02"}, "to_the_nearest_other_copy_Å": "2.64 to 2.93", "mean_bader_charge_e": -0.87, "work_function_eV": 2.26, "largest_move_of_a_slab_atom_Å": 0.5, "structure_Å": "C 8.62 4.54 2.68; N 8.86 5.78 2.00; C 9.57 6.66 2.70; C 9.68 6.49 4.21; N 10.18 7.65 2.07; C 10.55 8.80 2.86; C 1.58 4.66 2.52; N 1.16 3.44 1.89; C 0.85 2.42 2.67; C 0.64 2.61 4.16; N 0.71 1.21 2.11; C 0.51 0.07 2.97; C -1.60 5.26 2.53; N -1.18 6.49 1.91; C -0.89 7.52 2.69; C -0.72 7.31 4.19; N -0.72 8.73 2.14; C -0.47 9.85 3.00; C 2.33 7.39 3.16; N 3.52 7.62 2.36; C 4.64 7.87 3.05; C 4.61 7.70 4.56; N 5.74 8.23 2.41; C 7.00 8.17 3.12; C 2.42 10.29 2.49; N 3.67 10.40 1.81; C 4.79 10.69 2.43; C 4.90 10.80 3.93; N 5.91 10.83 1.66; C 7.17 11.08 2.33; C 11.67 2.42 3.13; N 10.51 2.13 2.31; C 9.36 1.90 2.95; C 9.24 2.13 4.45; N 8.28 1.52 2.26; C 7.01 1.65 2.96; C 3.55 1.15 2.82; N 3.90 2.32 2.05; C 4.54 3.28 2.72; C 4.42 3.40 4.23; N 5.31 4.13 2.06; C 5.71 5.29 2.82"}}, {"copies": 8, "per_nm²": 4.9, "mean_of_all_copies_eV": {"rev-vdW-DF2": 4.87, "r²SCAN+rVV10": 5.39, "optB88-vdW": 4.67, "RPBE": 7.64}, "in_rev-vdW-DF2": {"copies_by_their_bonds": {"N to 1 Al; N to 1 Ni": 4, "N to 1 Ni; N to 2 Al": 2, "N to 1 Al": 2}, "bonds_to_the_slab_Å": {"N–Al": "1.94 to 2.15", "N–Ni": "1.96 to 2.02"}, "to_the_nearest_other_copy_Å": "2.61 to 2.84", "mean_bader_charge_e": -0.81, "work_function_eV": 2.66, "largest_move_of_a_slab_atom_Å": 0.88, "structure_Å": "C 4.56 7.30 2.61; N 5.53 6.65 1.77; C 6.29 5.79 2.38; C 6.21 5.60 3.87; N 7.07 5.02 1.55; C 8.03 4.12 2.16; C -2.41 7.35 2.71; N -1.50 6.66 1.83; C -0.77 5.76 2.41; C -0.87 5.52 3.90; N 0.00 4.99 1.56; C 0.97 4.10 2.16; C 10.27 5.25 5.30; N 10.35 4.51 4.05; C 9.98 3.26 4.06; C 9.58 2.61 5.39; N 9.92 2.48 2.92; C 8.96 1.41 3.11; C 3.23 5.26 5.28; N 3.31 4.52 4.03; C 2.94 3.26 4.04; C 2.55 2.62 5.37; N 2.88 2.49 2.91; C 1.91 1.43 3.10; C 5.59 2.69 3.11; N 5.81 1.63 2.14; C 6.17 0.49 2.71; C 6.16 0.35 4.23; N 6.52 -0.55 1.94; C 7.52 -1.43 2.52; C 12.63 2.71 3.08; N 12.85 1.63 2.15; C 13.21 0.51 2.76; C 13.24 0.45 4.28; N 13.55 -0.57 2.04; C 14.48 -1.47 2.69; C 1.74 7.06 2.78; N 1.01 7.99 1.94; C 0.20 8.80 2.61; C 0.29 8.86 4.13; N -0.68 9.54 1.94; C -1.31 10.62 2.63; C 8.86 7.05 2.74; N 8.08 7.97 1.94; C 7.24 8.72 2.62; C 7.24 8.80 4.14; N 6.37 9.50 1.96; C 5.78 10.57 2.71"}}], "denser_layers": "The search stopped once further copies bound over 3.5 eV more weakly than a lone one on PET-MAD. Beyond 6 in the cell further copies bind over 3.5 eV more weakly than a lone one in rev-vdW-DF2, so those rows are forced packings. A real layer may saturate well before that, or take up more by rebuilding the face further.", "lower_structures": ["In rev-vdW-DF2, with 8 in the cell, a start in which a copy rose out of contact with the slab ended 4.76 eV a cell lower, so that layer is at best metastable."], "whether_the_methods_agree_on_further_copies": {"margin_eV": 0.05, "on_each_member's_sign": {"agree": 7, "disagree": 0}, "on_each_pair's_order": {"agree": 15, "disagree": 0, "too_close_to_tell": 6}}, "doubts": ["Some of these results are doubtful; see the notes after them."], "notes_on_the_results": {"doubts": ["With 8 in the cell, atoms of the slab move by up to 0.9 Å, which the listed structures don't show. So those energies include a lifting of atoms or a rebuilding of the face, which wasn't searched for itself. They can lie several eV a cell above the lowest, so no further copy's energy is listed between such a row and the next."]}, "run_times": ["a search for a fragment's layers with the learned potential PET-MAD (232 atoms): 5,653 s on 16 vCPUs (AMD EPYC).", "anneals by molecular dynamics, and relaxations with a learned potential, and not DFT, 8 runs (127 to 232 atoms): 41 to 125 s each on one shared H100.", "relaxations with a learned potential, and not DFT, 8 runs (127 to 232 atoms): 1 to 5 s each on one shared H100.", "rev-vdW-DF2 relaxation of a slab in our DFT code, 36 runs (112 to 232 atoms): 39 to 1,388 s each on 16 vCPUs (AMD EPYC).", "rev-vdW-DF2 single point on a slab in our DFT code, with a search for lower electronic states, 7 runs (112 to 187 atoms): 30 to 621 s each on 16 vCPUs (AMD EPYC).", "r²SCAN+rVV10 single point on a slab in our DFT code, with a search for lower electronic states, 6 runs (112 to 187 atoms): 181 to 440 s each on 16 vCPUs (AMD EPYC).", "optB88-vdW single point on a slab in our DFT code, with a search for lower electronic states, 6 runs (112 to 187 atoms): 49 to 153 s each on 16 vCPUs (AMD EPYC).", "RPBE single point on a slab in our DFT code, with a search for lower electronic states, 6 runs (112 to 187 atoms): 39 to 103 s each on 16 vCPUs (AMD EPYC).", "rev-vdW-DF2 single point on a slab in our DFT code, with a search for lower electronic states, 3 runs (202 to 232 atoms): 328 to 426 s each on 32 vCPUs (AMD EPYC).", "r²SCAN+rVV10 single point on a slab in our DFT code, with a search for lower electronic states, 3 runs (202 to 232 atoms): 196 to 265 s each on 32 vCPUs (AMD EPYC).", "optB88-vdW single point on a slab in our DFT code, with a search for lower electronic states, 3 runs (202 to 232 atoms): 73 to 94 s each on 32 vCPUs (AMD EPYC).", "RPBE single point on a slab in our DFT code, with a search for lower electronic states, 3 runs (202 to 232 atoms): 61 to 78 s each on 32 vCPUs (AMD EPYC)."]}